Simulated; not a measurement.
{"material": "amorphous SiO₂/largely crystalline HfO₂ with an oxide layer of 75% Dy and 25% Nb", "family": "dipole layers between amorphous silica and largely crystalline hafnia", "design": {"dopant": "Dy", "codopant": "Nb", "share": 25}, "added_cations_1e14_per_cm2": {"Dy": 5.44, "Nb": 1.81}, "method": "Learned potentials made this structure. NEP89 quenched the two films, and PET-MAD relaxed them, and then, with every mass set to 25 u, melted the middle of the stack at 5000 K, held it at 3200 K for 4.5 ps, cooled it to 1400 K in 9 ps and then to 100 K, and relaxed it. r²SCAN in our DFT code at 500 eV (PAW, Γ point, dipole correction) then relaxed it for up to 12 steps, towards 0.12 eV/Å. Atoms tagged 0 stayed where the potentials put them, and those tagged 2 moved as one body. The undoped stacks' and crystalline oxides' values were calculated beforehand in our DFT code, with the same PAW files. A threshold shift is the vacuum step of a blank, which is the same stack with a layer of HfO₂, less this stack's. The learned potential is poor for open 4f shells, so it melted Y in place of Dy, and only the DFT relaxation tells the two apart. There Dy is trivalent, with its 4f electrons held in the core, so their levels are left out of the gap.", "check_against_measurements": "This method missed its check: for six elements, differences between mean shifts were 0.32 V off, where 0.25 was allowed and predicting no change gives 0.44. That supports a large change's direction, and not its size. The other quantities are unchecked. Measured with Dy alone, in other stacks: about −0.25 V from a 1 nm cap, of which an unknown share reached the interface (Van Elshocht et al., Journal of Vacuum Science and Technology B 27, 209, 2009). No measured shift was compared for Nb.", "limits": "There is no silicon channel, gate metal or fixed charge, and the layer was put at the interface by hand. The potentials have no explicit long-range electrostatics. PET-MAD's energies favour large dipoles more than r²SCAN's do, so it probably exaggerates differences between layers. The slab's free faces can set its gap. The melt's height is fixed by an assumed volume for each oxide, which the added thickness mostly repeats.", "note": "This is one small glass. Its step scatters from glass to glass by 0.6 to 1.2 V, depending on the layer, so only the mean of many is a prediction. A state's shares are as our DFT code divides it among the atoms, and another division would give other shares.", "caution": "Some of these results are doubtful; see the notes after them.", "zero_of_the_shifts": "The blank only adds HfO₂ to HfO₂, which should shift nothing, yet its vacuum step lies 0.26 ± 0.05 V from that of the stack with no layer, for an unknown cause. So the zero of these shifts is unsure by about that much, and those from the blank were mostly more negative than the measured ones.", "threshold_shift_of_all_cells_V": {"mean": -0.32, "standard_error": 0.066, "cells": 128, "mean_from_the_stack_with_no_layer": -0.056}, "r2SCAN": {"vacuum_step_hafnia_less_silica_eV": -1.098, "slab_gap_eV": 3.2, "highest_filled_state_shares": {"Si": 0.0, "O": 0.95, "Hf": 0.05, "Nb": 0.0, "Dy": 0.0}, "lowest_empty_state_shares": {"Si": 0.0, "O": 0.32, "Hf": 0.06, "Nb": 0.61, "Dy": 0.01}, "threshold_shift_V": -0.411, "largest_force_left_eV_per_angstrom": 0.096, "dopants": {"Dy": {"effective_coordination_number": 5.35, "oxygen_bond_angstrom": 2.259, "share_of_its_oxygens_on_Si": 0.6, "share_of_its_oxygens_on_Hf": 0.36}, "Nb": {"effective_coordination_number": 4.92, "oxygen_bond_angstrom": 1.938, "share_of_its_oxygens_on_Si": 0.18, "share_of_its_oxygens_on_Hf": 0.64}}, "Si_O_Si_bridges": 41, "oxygens_on_one_Si": 14, "O_O_bonds": 0}, "structure_from_the_learned_potentials": {"cell_angstrom": [10.5, 10.5, 29.0], "elements": "Si O O O O O O Si O Si O O Si O Si Si O O O O O O O Si O Si Si Si O Si O O Si O Si O O O Si Si O O O O O O Si Si O O O O O O Si Si O O O O O Si Si O O O O Si O Si O Si O Hf Hf O Hf Hf Hf O O Hf Hf O O Hf Hf O Hf O O O O O O O Hf O Hf Hf O O O Hf O O O O O O Hf O O Hf O O O Hf O O O Hf O O O Hf O Hf O O O O O O O Hf Hf O Hf Hf O O O O O O O Nb O O Dy O Dy Dy Dy O O Nb O Dy O O O Dy O O", "tags": "0001010101010001011001101010100111000001011010011110001100101100101111101222212122212212112121222111122122112211111112222221122111212121122121111111111111111111111111", "positions_angstrom": [[4.192, 7.309, 6.161], [10.113, 2.678, 6.837], [5.676, 0.878, 5.039], [3.716, 4.922, 12.294], [7.445, 2.252, 6.544], [3.502, 9.213, 11.7], [2.158, 2.069, 6.316], [5.091, 9.387, 11.434], [2.629, 6.923, 5.934], [2.558, 9.412, 12.963], [1.363, 6.406, 8.262], [0.233, 7.716, 10.141], [7.486, 5.762, 8.495], [6.693, 7.176, 8.382], [5.198, 10.013, 5.858], [8.655, 0.29, 9.675], [8.448, 8.192, 6.294], [7.59, 5.207, 10.003], [10.096, 0.02, 10.45], [10.499, 6.681, 5.894], [5.989, 3.708, 5.171], [3.546, 3.539, 10.113], [10.286, 6.282, 12.73], [3.377, 1.341, 7.111], [10.058, 1.677, 12.523], [1.363, 6.176, 6.634], [9.078, 9.217, 14.974], [5.959, 2.256, 5.921], [5.906, 8.719, 12.64], [1.162, 3.162, 6.997], [6.44, 9.789, 6.879], [2.252, 4.709, 14.683], [0.926, 6.339, 9.783], [1.617, 1.813, 10.766], [8.837, 1.728, 7.142], [5.156, 6.067, 5.802], [8.263, 9.516, 8.698], [6.666, 4.734, 7.541], [5.213, 7.354, 8.999], [2.627, 4.035, 13.154], [4.788, 8.552, 5.255], [6.605, 3.084, 11.224], [4.784, 5.986, 9.862], [4.737, 2.256, 7.021], [7.675, 0.601, 10.916], [1.644, 3.34, 8.553], [6.424, 5.077, 5.947], [6.568, 1.513, 11.703], [6.746, 1.617, 13.324], [5.246, 0.562, 11.446], [1.765, 8.052, 13.308], [8.926, 6.031, 7.812], [8.643, 1.626, 8.749], [3.774, 10.405, 6.527], [7.411, 4.52, 11.477], [10.335, 4.865, 11.916], [4.245, 7.67, 7.759], [7.83, 5.786, 5.447], [5.315, 8.644, 10.0], [1.404, 4.589, 6.311], [1.17, 4.072, 12.426], [0.501, 0.947, 11.514], [8.938, 6.659, 6.301], [8.978, 0.225, 6.529], [1.247, 10.254, 12.372], [2.813, 1.052, 8.608], [10.481, 5.114, 10.315], [2.483, 2.409, 9.555], [2.335, 6.06, 10.536], [3.628, 5.114, 10.654], [6.844, 5.55, 12.581], [8.029, 9.513, 7.087], [8.337, 2.854, 16.283], [9.441, 1.321, 23.534], [4.193, 9.154, 22.433], [0.694, 7.716, 23.958], [5.942, 1.319, 23.535], [9.475, 10.036, 19.528], [9.441, 6.57, 23.533], [3.332, 9.666, 17.73], [2.443, 8.038, 22.141], [7.691, 9.157, 22.436], [2.443, 6.567, 23.53], [6.408, 3.774, 18.018], [0.689, 5.275, 23.9], [0.692, 3.904, 22.432], [9.139, 5.617, 19.835], [7.687, 5.277, 23.907], [2.353, 10.154, 19.521], [0.701, 9.31, 20.368], [7.693, 2.47, 23.96], [9.168, 0.306, 15.08], [5.942, 2.79, 22.145], [9.486, 4.329, 18.356], [7.693, 7.719, 23.961], [4.192, 7.716, 23.959], [7.691, 3.907, 22.435], [4.152, 4.335, 20.304], [5.723, 5.064, 16.573], [0.431, 2.753, 18.702], [7.844, 8.442, 15.792], [2.442, 2.787, 22.14], [4.19, 2.466, 23.959], [4.052, 7.74, 17.426], [7.687, 0.028, 23.909], [9.43, 0.068, 21.95], [4.455, 3.758, 15.827], [4.124, 9.5, 20.332], [0.695, 2.466, 23.958], [2.438, 0.063, 21.948], [2.39, 5.285, 19.782], [5.714, 8.616, 18.325], [2.269, 7.695, 16.336], [7.556, 8.152, 17.743], [0.835, 3.954, 20.285], [2.454, 4.206, 18.004], [1.887, 1.481, 19.152], [0.693, 9.154, 22.432], [9.441, 8.042, 22.145], [5.937, 0.067, 21.949], [0.689, 0.025, 23.902], [4.192, 3.905, 22.432], [2.439, 5.313, 21.948], [9.841, 4.347, 14.661], [10.486, 6.128, 16.685], [5.942, 6.568, 23.534], [5.936, 5.316, 21.947], [6.01, 4.88, 19.676], [7.732, 9.298, 20.359], [6.011, 1.393, 19.199], [4.193, 0.025, 23.904], [9.355, 8.028, 18.612], [5.943, 8.041, 22.146], [0.737, 9.67, 18.006], [9.43, 5.317, 21.948], [7.188, 1.694, 17.602], [5.952, 10.101, 19.806], [9.442, 2.792, 22.145], [2.442, 1.318, 23.532], [0.77, 7.554, 17.937], [4.192, 5.274, 23.903], [7.758, 4.159, 20.382], [7.852, 10.167, 18.024], [9.442, 1.474, 18.994], [8.715, 8.588, 13.495], [0.02, 8.621, 15.478], [0.529, 6.333, 19.569], [9.23, 4.56, 16.348], [8.906, 4.055, 12.051], [0.614, 3.073, 16.659], [0.929, 6.575, 14.7], [4.888, 5.913, 18.188], [1.838, 10.032, 16.112], [4.684, 1.424, 14.565], [6.813, 7.298, 13.898], [7.634, 5.602, 16.034], [2.838, 1.642, 16.137], [2.521, 3.442, 16.256], [5.248, 6.969, 15.845], [10.362, 8.409, 12.018], [6.013, 1.202, 16.222], [3.219, 10.124, 14.255], [3.22, 2.61, 13.508], [8.799, 2.203, 14.109], [7.399, 6.403, 19.1], [2.677, 7.149, 18.859]]}, "structure_after_r2SCAN": {"cell_angstrom": [10.5, 10.5, 29.0], "elements": "Si O O O O O O Si O Si O O Si O Si Si O O O O O O O Si O Si Si Si O Si O O Si O Si O O O Si Si O O O O O O Si Si O O O O O O Si Si O O O O O Si Si O O O O Si O Si O Si O Hf Hf O Hf Hf Hf O O Hf Hf O O Hf Hf O Hf O O O O O O O Hf O Hf Hf O O O Hf O O O O O O Hf O O Hf O O O Hf O O O Hf O O O Hf O Hf O O O O O O O Hf Hf O Hf Hf O O O O O O O Nb O O Dy O Dy Dy Dy O O Nb O Dy O O O Dy O O", "tags": "0001010101010001011001101010100111000001011010011110001100101100101111101222212122212212112121222111122122112211111112222221122111212121122121111111111111111111111111", "positions_angstrom": [[4.192, 7.309, 6.161], [10.113, 2.678, 6.837], [5.676, 0.878, 5.039], [3.666, 4.69, 12.252], [7.445, 2.252, 6.544], [3.332, 9.214, 11.358], [2.158, 2.069, 6.316], [4.934, 9.402, 11.301], [2.629, 6.923, 5.934], [2.494, 9.172, 12.719], [1.363, 6.406, 8.262], [0.254, 7.698, 10.187], [7.486, 5.762, 8.495], [6.693, 7.176, 8.382], [5.198, 10.013, 5.858], [8.64, 0.289, 9.66], [8.448, 8.192, 6.294], [7.561, 5.222, 9.997], [10.075, 0.029, 10.408], [10.499, 6.681, 5.894], [5.989, 3.708, 5.171], [3.596, 3.487, 10.03], [9.972, 6.225, 12.637], [3.377, 1.341, 7.111], [10.148, 1.608, 12.529], [1.363, 6.176, 6.634], [8.827, 9.128, 14.666], [5.959, 2.256, 5.921], [5.562, 8.723, 12.602], [1.162, 3.162, 6.997], [6.44, 9.789, 6.879], [2.234, 4.648, 14.612], [0.91, 6.32, 9.781], [1.654, 1.773, 10.776], [8.837, 1.728, 7.142], [5.156, 6.067, 5.802], [8.263, 9.516, 8.698], [6.666, 4.734, 7.541], [5.213, 7.354, 8.999], [2.474, 3.957, 13.109], [4.788, 8.552, 5.255], [6.48, 3.043, 11.032], [4.758, 6.004, 9.894], [4.737, 2.256, 7.021], [7.607, 0.578, 10.863], [1.644, 3.34, 8.553], [6.424, 5.077, 5.947], [6.465, 1.497, 11.563], [6.644, 1.637, 13.17], [5.124, 0.568, 11.344], [1.776, 7.768, 13.007], [8.926, 6.031, 7.812], [8.643, 1.626, 8.749], [3.774, 10.405, 6.527], [7.307, 4.431, 11.393], [10.169, 4.831, 11.815], [4.245, 7.67, 7.759], [7.83, 5.786, 5.447], [5.367, 8.68, 9.924], [1.404, 4.589, 6.311], [1.04, 4.146, 12.377], [0.534, 0.863, 11.484], [8.938, 6.659, 6.301], [8.978, 0.225, 6.529], [1.179, 10.102, 12.309], [2.813, 1.052, 8.608], [10.405, 5.102, 10.234], [2.481, 2.387, 9.542], [2.3, 5.935, 10.529], [3.618, 5.038, 10.623], [6.704, 5.397, 12.525], [8.029, 9.513, 7.087], [8.14, 2.753, 15.998], [9.433, 0.768, 23.143], [4.185, 8.601, 22.042], [0.686, 7.162, 23.566], [5.934, 0.766, 23.143], [9.423, 9.602, 19.134], [9.433, 6.017, 23.142], [3.228, 9.233, 17.475], [2.435, 7.485, 21.749], [7.682, 8.604, 22.045], [2.434, 6.014, 23.139], [6.312, 3.324, 17.639], [0.68, 4.722, 23.508], [0.684, 3.351, 22.04], [9.12, 5.17, 19.538], [7.679, 4.724, 23.515], [2.357, 9.733, 19.265], [0.71, 8.728, 19.931], [7.685, 1.916, 23.569], [8.754, 0.181, 15.078], [5.934, 2.237, 21.754], [9.57, 3.951, 17.98], [7.685, 7.166, 23.57], [4.183, 7.163, 23.568], [7.682, 3.354, 22.043], [4.119, 3.807, 19.91], [5.615, 4.634, 16.225], [0.413, 2.283, 18.266], [7.815, 8.103, 15.492], [2.434, 2.234, 21.748], [4.182, 1.913, 23.568], [3.972, 7.312, 17.097], [7.679, -0.525, 23.518], [9.422, -0.485, 21.558], [4.445, 3.276, 15.458], [4.141, 9.019, 19.958], [0.686, 1.913, 23.567], [2.429, -0.49, 21.557], [2.357, 4.746, 19.398], [5.681, 8.124, 17.921], [2.082, 7.433, 16.084], [7.527, 7.559, 17.414], [0.808, 3.423, 19.904], [2.284, 3.732, 17.591], [1.818, 1.023, 18.845], [0.684, 8.601, 22.041], [9.432, 7.489, 21.754], [5.929, -0.486, 21.558], [0.68, -0.528, 23.51], [4.184, 3.352, 22.041], [2.43, 4.76, 21.556], [9.752, 4.215, 14.493], [10.319, 6.0, 16.455], [5.934, 6.014, 23.142], [5.928, 4.763, 21.556], [5.988, 4.365, 19.306], [7.701, 8.803, 20.001], [6.084, 0.934, 18.805], [4.184, -0.528, 23.513], [9.278, 7.54, 18.395], [5.935, 7.487, 21.754], [0.525, 9.296, 17.625], [9.421, 4.764, 21.557], [7.238, 1.202, 17.194], [5.972, 9.628, 19.384], [9.433, 2.238, 21.754], [2.434, 0.765, 23.14], [0.751, 7.217, 17.822], [4.183, 4.721, 23.512], [7.764, 3.644, 19.983], [7.799, 9.651, 17.715], [9.373, 1.05, 18.53], [8.306, 8.718, 13.161], [-0.118, 8.603, 14.722], [0.518, 5.859, 19.342], [9.072, 4.435, 16.144], [8.799, 3.917, 11.924], [0.596, 2.385, 16.183], [0.821, 6.388, 14.484], [4.827, 5.455, 17.827], [1.758, 9.712, 15.831], [4.629, 1.138, 14.342], [6.556, 7.232, 13.699], [7.515, 5.55, 16.062], [2.937, 1.176, 15.925], [2.414, 2.935, 15.815], [5.076, 6.567, 15.475], [10.193, 8.355, 12.054], [5.978, 0.7, 15.89], [3.196, 9.828, 14.014], [2.762, 2.453, 13.625], [8.706, 2.063, 13.948], [7.346, 5.924, 18.86], [2.668, 6.636, 18.532]]}, "notes_on_the_results": {"known_limit": "Where our DFT code holds a lanthanide's 4f shell in the core, it uses pslibrary's PAW files with an added f projector. That projector was set by agreement with VASP, so a repeat in VASP isn't wholly independent. "}, "run_times": ["melt and quench of 2 cells with the learned potential PET-MAD, 64 runs (166 atoms): 2,020 to 5,031 s each on 4 vCPUs (AMD EPYC, Intel Xeon).", "r²SCAN relaxation in our DFT code, 128 runs (166 atoms): 117 to 952 s each on 16 vCPUs (AMD EPYC, Intel Xeon).", "HSE06 single point in our DFT code, 4 runs (166 atoms): 514 to 1,185 s each on 16 vCPUs (AMD EPYC, Intel Xeon)."]}